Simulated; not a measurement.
{"formula": "CdSe", "space_group": "R3m", "property": "infrared spectrum", "method": {"name": "r²SCAN+rVV10, from the harmonic vibrations at Γ and the Born charges, with the response to a field in r²SCAN", "program": "dft", "known_error": "In our tests of r²SCAN on 200 measured infrared and Raman lines of 41 crystals, half of the frequencies were within 1.6% and nine in ten within 7%, soft ones worst, but no intensity was compared with a measurement."}, "notes": ["By symmetry, the optical modes are 5A1 + 5E, seen in both Raman and infrared spectra.", "Only a few kinds of bond are examined in naming a mode's motion, so it may also stretch others.", "The lines are at their harmonic, transverse frequencies. Stability away from Γ wasn't calculated. Intensities are areas, averaged over directions and for a mole of the formula as it's written. A relative one has the largest as 100. Brackets give the direction of the field that is absorbed. Only the main shares of the kinetic energy are given."], "caution": "The crystal's structure or ground state is in some doubt; see the notes after the results.", "values": {"infrared_active_lines": 10, "strongest_line_cm-1": 169, "its_intensity_km_per_mol": 202, "total_intensity_km_per_mol": 310, "highest_polar_longitudinal_frequency_cm-1": 206, "lines": [{"frequency_cm-1": 30, "symmetry": "E (⊥ c)", "relative_intensity": 0, "raman_active": true, "kinetic_energy": "Cd 64%, Se 36%"}, {"frequency_cm-1": 30, "symmetry": "E (⊥ c)", "relative_intensity": 0, "raman_active": true, "kinetic_energy": "Cd 64%, Se 36%"}, {"frequency_cm-1": 104, "symmetry": "A1 (∥ c)", "relative_intensity": 0, "raman_active": true, "kinetic_energy": "Cd 73%, Se 27%"}, {"frequency_cm-1": 105, "symmetry": "A1 (∥ c)", "relative_intensity": 0, "raman_active": true, "kinetic_energy": "Cd 73%, Se 27%"}, {"frequency_cm-1": 166, "symmetry": "A1 (∥ c)", "relative_intensity": 53, "raman_active": true, "kinetic_energy": "Se 59%, Cd 41%", "motion": "stretches Cd–Se"}, {"frequency_cm-1": 169, "symmetry": "E (⊥ c)", "relative_intensity": 100, "raman_active": true, "kinetic_energy": "Se 59%, Cd 41%", "motion": "stretches Cd–Se"}, {"frequency_cm-1": 172, "symmetry": "E (⊥ c)", "relative_intensity": 0, "raman_active": true, "kinetic_energy": "Se 64%, Cd 36%", "motion": "stretches Cd–Se"}, {"frequency_cm-1": 174, "symmetry": "E (⊥ c)", "relative_intensity": 0, "raman_active": true, "kinetic_energy": "Se 64%, Cd 36%", "motion": "stretches Cd–Se"}, {"frequency_cm-1": 194, "symmetry": "A1 (∥ c)", "relative_intensity": 0, "raman_active": true, "kinetic_energy": "Se 73%, Cd 27%", "motion": "stretches Cd–Se"}, {"frequency_cm-1": 194, "symmetry": "A1 (∥ c)", "relative_intensity": 0, "raman_active": true, "kinetic_energy": "Se 73%, Cd 27%", "motion": "stretches Cd–Se"}]}, "measured": ["Measured on CdSe (hexagonal, P63mc): zone-centre LO phonon 210 cm⁻¹ (298 K).", "Measured on CdSe (wurtzite, P63mc): zone-centre LO phonon 213.9 cm⁻¹ (E1, Raman).", "Measured on CdSe (P63mc): zone-centre LO phonon 210 cm⁻¹ (bulk, Raman)."], "structure": {"cell": {"a": 4.315, "c": 31.698}, "sites": [["Cd", "3a", 0, 0, 0], ["Cd", "3a", 0, 0, 0.2222], ["Cd", "3a", 0, 0, 0.4445], ["Se", "3a", 0, 0, 0.0835], ["Se", "3a", 0, 0, 0.3056], ["Se", "3a", 0, 0, 0.5279]], "relaxed_in": "r²SCAN+rVV10", "starting_structure": "a calculated one from the Alexandria database"}, "ground_state": {"method": "r²SCAN+rVV10", "program": "dft", "energy_above_hull_meV_per_atom": 0, "magnetic_order": "none"}, "notes_on_the_results": {"notes": ["The Born charges, as means over directions and each element's atoms, are 2.22 for Cd and −2.22 for Se.", "The remaining notes are on the crystal's structure and ground state.", "At its size, the gap in r²SCAN+rVV10 is typically 20 to 40% too narrow, by our tests, and can be under half the real one."]}, "run_times": {"this_property": ["r²SCAN+rVV10 finite-difference Γ-point phonons with their ground state (6 atoms, 147 k-points): 40 s on 16 vCPUs (AMD EPYC).", "r²SCAN DFPT permittivity and Born charges with their ground state (6 atoms, 147 k-points, 784-point k-mesh for the density and further k-points of its own for the field's response): 79 s on 16 vCPUs (AMD EPYC).", "Together these used 32 vCPU-minutes."]}}